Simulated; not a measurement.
{"series": "Core levels after adsorption of BCl3 on hydroxylated crystalline oxides", "what_changes": "the oxide", "about": "These values are gathered from the members' own records, and the series may have further members that aren't given here. A pair of members is compared in the methods that have both. The methods disagree on it if two put it in opposite orders, each by more than any stated margin, and it's otherwise too close to tell if one is within that margin. Signs are counted likewise. A percentage is null where the mean size is within the margin. Agreement between methods doesn't show that they're right.", "quantities": [{"quantity": "B 1s binding energy from the clean face's vacuum level, in eV", "methods_and_checks": ["Plane-wave PAW DFT in VASP 6.6.1, as the difference of total energies with and without a core hole, corrected on a surface for the hole's periodic images. Each functional takes the same structure, which r²SCAN+rVV10 in our DFT code relaxed, mostly from a learned potential's proposal. Each element's binding energies are tied to one measured line, so the functionals' agreement on their size shows little, and it's their changes between members that test them. The runs have a frozen core, and on our test molecules r²SCAN's 2p shifts of Al, Si, P and S were on average 6 to 7% larger than all-electron PySCF's, by up to 0.6 eV, and some metals' were off by as large a share or more. A small shift whose initial- and final-state parts nearly cancel can be off by a larger one. A member with unlike atoms of an element gives the sort that its note names. Unless the quantity names an element, that atom can be of another element from one member to the next, as the one that binds comes first. Outside metals each face has its own zero, its vacuum level, so a change of binding energy between faces includes that of their potentials, and spectra wouldn't show it as it stands. Members can differ in their site and coverage, and their own records have the known errors."], "members": [{"member": "hydroxylated MgO(111), with 13.1 bridging OH per nm²", "note": "1s of B in BCl3, bonded to 3 Cl, and to O of the surface; its sort is unchecked against measurements", "r²SCAN": 195.39, "HSE06": 195.29, "PBEsol": 195.43}, {"member": "hydroxylated α-Al₂O₃(0001), with 15.3 bridging OH per nm²", "note": "1s of B in BCl3, bonded to 3 Cl, and to O of the surface; its sort is unchecked against measurements", "r²SCAN": 197.41, "HSE06": 197.31, "PBEsol": 197.43}, {"member": "α-cristobalite SiO₂(101) with 4.9 single silanols per nm²", "note": "1s of B in BCl3, bonded to 3 Cl, and to O of the surface; its sort is unchecked against measurements", "r²SCAN": 198.94, "HSE06": 198.87, "PBEsol": 198.93}, {"member": "hydroxylated wurtzite ZnO(0001), with 5.6 bridging OH per nm²", "note": "1s of B in BCl3, bonded to 3 Cl, and to O of the surface; its own record has a doubt; its sort is unchecked against measurements", "r²SCAN": 195.39, "HSE06": 195.33, "PBEsol": 195.42}, {"member": "hydroxylated monoclinic ZrO₂(-111), with 4.5 bridging OH per nm²", "note": "1s of B in BCl3, bonded to 3 Cl, and to O of the surface; its sort is unchecked against measurements", "r²SCAN": 197.98, "HSE06": 197.96, "PBEsol": 197.98}, {"member": "hydroxylated monoclinic HfO₂(-111), with 2.3 terminal OH and 2.3 bridging OH per nm²", "note": "1s of B in BCl3, bonded to 3 Cl, and to O of the surface; its sort is unchecked against measurements", "r²SCAN": 197.87, "HSE06": 197.84, "PBEsol": 197.86}], "agreement": {"margin": 0.1, "all methods": {"on_each_member's_sign": {"agree": 6, "disagree": 0}, "on_each_pair's_order": {"agree": 14, "disagree": 0, "too_close_to_tell": 1}}, "HSE06 against r²SCAN": {"on_each_member's_sign": {"agree": 6, "disagree": 0}, "on_each_pair's_order": {"agree": 14, "disagree": 0, "too_close_to_tell": 1}, "mean_difference": -0.0633, "mean_absolute_difference_as_percent_of_the_mean_size": 0.0, "mean_absolute_difference_in_changes_between_members_as_percent_of_their_mean_size": 2.4}, "PBEsol against r²SCAN": {"on_each_member's_sign": {"agree": 6, "disagree": 0}, "on_each_pair's_order": {"agree": 14, "disagree": 0, "too_close_to_tell": 1}, "mean_difference": 0.0117, "mean_absolute_difference_as_percent_of_the_mean_size": 0.0, "mean_absolute_difference_in_changes_between_members_as_percent_of_their_mean_size": 1.5}}}, {"quantity": "shift from free BCl3's B bonded to 3 Cl, in eV", "methods_and_checks": ["Plane-wave PAW DFT in VASP 6.6.1, as the difference of total energies with and without a core hole, corrected on a surface for the hole's periodic images. Each functional takes the same structure, which r²SCAN+rVV10 in our DFT code relaxed, mostly from a learned potential's proposal. Each element's binding energies are tied to one measured line, so the functionals' agreement on their size shows little, and it's their changes between members that test them. The runs have a frozen core, and on our test molecules r²SCAN's 2p shifts of Al, Si, P and S were on average 6 to 7% larger than all-electron PySCF's, by up to 0.6 eV, and some metals' were off by as large a share or more. A small shift whose initial- and final-state parts nearly cancel can be off by a larger one. A member with unlike atoms of an element gives the sort that its note names. Unless the quantity names an element, that atom can be of another element from one member to the next, as the one that binds comes first. Outside metals each face has its own zero, its vacuum level, so a change of binding energy between faces includes that of their potentials, and spectra wouldn't show it as it stands. Members can differ in their site and coverage, and their own records have the known errors."], "members": [{"member": "hydroxylated MgO(111), with 13.1 bridging OH per nm²", "note": "1s of B in BCl3, bonded to 3 Cl, and to O of the surface; counted from free BCl3's B bonded to 3 Cl; its sort is unchecked against measurements", "r²SCAN": -4.6, "HSE06": -4.69, "PBEsol": -4.55}, {"member": "hydroxylated α-Al₂O₃(0001), with 15.3 bridging OH per nm²", "note": "1s of B in BCl3, bonded to 3 Cl, and to O of the surface; counted from free BCl3's B bonded to 3 Cl; its sort is unchecked against measurements", "r²SCAN": -2.57, "HSE06": -2.67, "PBEsol": -2.54}, {"member": "α-cristobalite SiO₂(101) with 4.9 single silanols per nm²", "note": "1s of B in BCl3, bonded to 3 Cl, and to O of the surface; counted from free BCl3's B bonded to 3 Cl; its sort is unchecked against measurements", "r²SCAN": -1.04, "HSE06": -1.11, "PBEsol": -1.05}, {"member": "hydroxylated wurtzite ZnO(0001), with 5.6 bridging OH per nm²", "note": "1s of B in BCl3, bonded to 3 Cl, and to O of the surface; counted from free BCl3's B bonded to 3 Cl; its own record has a doubt; its sort is unchecked against measurements", "r²SCAN": -4.6, "HSE06": -4.65, "PBEsol": -4.56}, {"member": "hydroxylated monoclinic ZrO₂(-111), with 4.5 bridging OH per nm²", "note": "1s of B in BCl3, bonded to 3 Cl, and to O of the surface; counted from free BCl3's B bonded to 3 Cl; its sort is unchecked against measurements", "r²SCAN": -2.0, "HSE06": -2.02, "PBEsol": -2.0}, {"member": "hydroxylated monoclinic HfO₂(-111), with 2.3 terminal OH and 2.3 bridging OH per nm²", "note": "1s of B in BCl3, bonded to 3 Cl, and to O of the surface; counted from free BCl3's B bonded to 3 Cl; its sort is unchecked against measurements", "r²SCAN": -2.11, "HSE06": -2.14, "PBEsol": -2.12}], "agreement": {"margin": 0.1, "all methods": {"on_each_member's_sign": {"agree": 6, "disagree": 0}, "on_each_pair's_order": {"agree": 14, "disagree": 0, "too_close_to_tell": 1}}, "HSE06 against r²SCAN": {"on_each_member's_sign": {"agree": 6, "disagree": 0}, "on_each_pair's_order": {"agree": 14, "disagree": 0, "too_close_to_tell": 1}, "mean_difference": -0.06, "mean_absolute_difference_as_percent_of_the_mean_size": 2.1, "mean_absolute_difference_in_changes_between_members_as_percent_of_their_mean_size": 2.3}, "PBEsol against r²SCAN": {"on_each_member's_sign": {"agree": 6, "disagree": 0}, "on_each_pair's_order": {"agree": 14, "disagree": 0, "too_close_to_tell": 1}, "mean_difference": 0.0167, "mean_absolute_difference_as_percent_of_the_mean_size": 0.8, "mean_absolute_difference_in_changes_between_members_as_percent_of_their_mean_size": 1.8}}}, {"quantity": "Cl 2p3/2 binding energy from the clean face's vacuum level, in eV", "methods_and_checks": ["Plane-wave PAW DFT in VASP 6.6.1, as the difference of total energies with and without a core hole, corrected on a surface for the hole's periodic images. Each functional takes the same structure, which r²SCAN+rVV10 in our DFT code relaxed, mostly from a learned potential's proposal. Each element's binding energies are tied to one measured line, so the functionals' agreement on their size shows little, and it's their changes between members that test them. The runs have a frozen core, and on our test molecules r²SCAN's 2p shifts of Al, Si, P and S were on average 6 to 7% larger than all-electron PySCF's, by up to 0.6 eV, and some metals' were off by as large a share or more. A small shift whose initial- and final-state parts nearly cancel can be off by a larger one. A member with unlike atoms of an element gives the sort that its note names. Unless the quantity names an element, that atom can be of another element from one member to the next, as the one that binds comes first. Outside metals each face has its own zero, its vacuum level, so a change of binding energy between faces includes that of their potentials, and spectra wouldn't show it as it stands. Members can differ in their site and coverage, and their own records have the known errors."], "members": [{"member": "hydroxylated MgO(111), with 13.1 bridging OH per nm²", "note": "2p3/2 of Cl in BCl3, bonded to B; its sort is unchecked against measurements", "r²SCAN": 201.7, "HSE06": 201.64, "PBEsol": 201.79}, {"member": "hydroxylated α-Al₂O₃(0001), with 15.3 bridging OH per nm²", "note": "2p3/2 of Cl in BCl3, bonded to B; its sort is unchecked against measurements", "r²SCAN": 203.53, "HSE06": 203.5, "PBEsol": 203.59}, {"member": "α-cristobalite SiO₂(101) with 4.9 single silanols per nm²", "note": "2p3/2 of Cl in BCl3, bonded to B; the mean of 1 at 204.79 and 2 at 205.01 in r²SCAN; its sort is unchecked against measurements", "r²SCAN": 204.94, "HSE06": 204.94, "PBEsol": 204.95}, {"member": "hydroxylated wurtzite ZnO(0001), with 5.6 bridging OH per nm²", "note": "2p3/2 of Cl in BCl3, bonded to B, and to Zn of the surface; its own record has a doubt; its sort is unchecked against measurements", "r²SCAN": 201.7, "HSE06": 201.65, "PBEsol": 201.74}, {"member": "hydroxylated monoclinic ZrO₂(-111), with 4.5 bridging OH per nm²", "note": "2p3/2 of Cl in BCl3, bonded to B, and to Zr of the surface; its sort is unchecked against measurements", "r²SCAN": 204.47, "HSE06": 204.51, "PBEsol": 204.47}, {"member": "hydroxylated monoclinic HfO₂(-111), with 2.3 terminal OH and 2.3 bridging OH per nm²", "note": "2p3/2 of Cl in BCl3, bonded to B, and to Hf of the surface; its sort is unchecked against measurements", "r²SCAN": 204.14, "HSE06": 204.13, "PBEsol": 204.14}], "agreement": {"margin": 0.1, "all methods": {"on_each_member's_sign": {"agree": 6, "disagree": 0}, "on_each_pair's_order": {"agree": 14, "disagree": 0, "too_close_to_tell": 1}}, "HSE06 against r²SCAN": {"on_each_member's_sign": {"agree": 6, "disagree": 0}, "on_each_pair's_order": {"agree": 14, "disagree": 0, "too_close_to_tell": 1}, "mean_difference": -0.0183, "mean_absolute_difference_as_percent_of_the_mean_size": 0.0, "mean_absolute_difference_in_changes_between_members_as_percent_of_their_mean_size": 2.7}, "PBEsol against r²SCAN": {"on_each_member's_sign": {"agree": 6, "disagree": 0}, "on_each_pair's_order": {"agree": 14, "disagree": 0, "too_close_to_tell": 1}, "mean_difference": 0.0333, "mean_absolute_difference_as_percent_of_the_mean_size": 0.0, "mean_absolute_difference_in_changes_between_members_as_percent_of_their_mean_size": 2.6}}}, {"quantity": "shift from free BCl3's Cl bonded to B, in eV", "methods_and_checks": ["Plane-wave PAW DFT in VASP 6.6.1, as the difference of total energies with and without a core hole, corrected on a surface for the hole's periodic images. Each functional takes the same structure, which r²SCAN+rVV10 in our DFT code relaxed, mostly from a learned potential's proposal. Each element's binding energies are tied to one measured line, so the functionals' agreement on their size shows little, and it's their changes between members that test them. The runs have a frozen core, and on our test molecules r²SCAN's 2p shifts of Al, Si, P and S were on average 6 to 7% larger than all-electron PySCF's, by up to 0.6 eV, and some metals' were off by as large a share or more. A small shift whose initial- and final-state parts nearly cancel can be off by a larger one. A member with unlike atoms of an element gives the sort that its note names. Unless the quantity names an element, that atom can be of another element from one member to the next, as the one that binds comes first. Outside metals each face has its own zero, its vacuum level, so a change of binding energy between faces includes that of their potentials, and spectra wouldn't show it as it stands. Members can differ in their site and coverage, and their own records have the known errors."], "members": [{"member": "hydroxylated MgO(111), with 13.1 bridging OH per nm²", "note": "2p3/2 of Cl in BCl3, bonded to B; counted from free BCl3's Cl bonded to B; its sort is unchecked against measurements", "r²SCAN": -5.18, "HSE06": -5.26, "PBEsol": -5.08}, {"member": "hydroxylated α-Al₂O₃(0001), with 15.3 bridging OH per nm²", "note": "2p3/2 of Cl in BCl3, bonded to B; counted from free BCl3's Cl bonded to B; its sort is unchecked against measurements", "r²SCAN": -3.34, "HSE06": -3.39, "PBEsol": -3.28}, {"member": "α-cristobalite SiO₂(101) with 4.9 single silanols per nm²", "note": "2p3/2 of Cl in BCl3, bonded to B; the mean of 1 at -2.08 and 2 at -1.86 in r²SCAN; counted from free BCl3's Cl bonded to B; its sort is unchecked against measurements", "r²SCAN": -1.94, "HSE06": -1.95, "PBEsol": -1.92}, {"member": "hydroxylated wurtzite ZnO(0001), with 5.6 bridging OH per nm²", "note": "2p3/2 of Cl in BCl3, bonded to B, and to Zn of the surface; counted from free BCl3's Cl bonded to B; its own record has a doubt; its sort is unchecked against measurements", "r²SCAN": -5.17, "HSE06": -5.24, "PBEsol": -5.13}, {"member": "hydroxylated monoclinic ZrO₂(-111), with 4.5 bridging OH per nm²", "note": "2p3/2 of Cl in BCl3, bonded to B, and to Zr of the surface; counted from free BCl3's Cl bonded to B; its sort is unchecked against measurements", "r²SCAN": -2.4, "HSE06": -2.39, "PBEsol": -2.39}, {"member": "hydroxylated monoclinic HfO₂(-111), with 2.3 terminal OH and 2.3 bridging OH per nm²", "note": "2p3/2 of Cl in BCl3, bonded to B, and to Hf of the surface; counted from free BCl3's Cl bonded to B; its sort is unchecked against measurements", "r²SCAN": -2.74, "HSE06": -2.76, "PBEsol": -2.73}], "agreement": {"margin": 0.1, "all methods": {"on_each_member's_sign": {"agree": 6, "disagree": 0}, "on_each_pair's_order": {"agree": 14, "disagree": 0, "too_close_to_tell": 1}}, "HSE06 against r²SCAN": {"on_each_member's_sign": {"agree": 6, "disagree": 0}, "on_each_pair's_order": {"agree": 14, "disagree": 0, "too_close_to_tell": 1}, "mean_difference": -0.0367, "mean_absolute_difference_as_percent_of_the_mean_size": 1.2, "mean_absolute_difference_in_changes_between_members_as_percent_of_their_mean_size": 2.6}, "PBEsol against r²SCAN": {"on_each_member's_sign": {"agree": 6, "disagree": 0}, "on_each_pair's_order": {"agree": 14, "disagree": 0, "too_close_to_tell": 1}, "mean_difference": 0.04, "mean_absolute_difference_as_percent_of_the_mean_size": 1.2, "mean_absolute_difference_in_changes_between_members_as_percent_of_their_mean_size": 2.5}}}, {"quantity": "shift from the substrate's own line, of a surface atom that the species has changed, in eV", "methods_and_checks": ["Plane-wave PAW DFT in VASP 6.6.1, as the difference of total energies with and without a core hole, corrected on a surface for the hole's periodic images. Each functional takes the same structure, which r²SCAN+rVV10 in our DFT code relaxed, mostly from a learned potential's proposal. Each element's binding energies are tied to one measured line, so the functionals' agreement on their size shows little, and it's their changes between members that test them. The runs have a frozen core, and on our test molecules r²SCAN's 2p shifts of Al, Si, P and S were on average 6 to 7% larger than all-electron PySCF's, by up to 0.6 eV, and some metals' were off by as large a share or more. A small shift whose initial- and final-state parts nearly cancel can be off by a larger one. A member with unlike atoms of an element gives the sort that its note names. Unless the quantity names an element, that atom can be of another element from one member to the next, as the one that binds comes first. Outside metals each face has its own zero, its vacuum level, so a change of binding energy between faces includes that of their potentials, and spectra wouldn't show it as it stands. Members can differ in their site and coverage, and their own records have the known errors."], "members": [{"member": "hydroxylated MgO(111), with 13.1 bridging OH per nm²", "note": "1s of surface O bonded to 3 Mg, and to B of the species; its sort is unchecked against measurements", "r²SCAN": 1.38, "HSE06": 1.37, "PBEsol": 1.32}, {"member": "hydroxylated α-Al₂O₃(0001), with 15.3 bridging OH per nm²", "note": "1s of surface O bonded to H and Al, and to B of the species; its sort is unchecked against measurements", "r²SCAN": 2.76, "HSE06": 2.78, "PBEsol": 2.61}, {"member": "α-cristobalite SiO₂(101) with 4.9 single silanols per nm²", "note": "1s of surface O bonded to H and Si, and to B of the species; its sort is unchecked against measurements", "r²SCAN": 2.19, "HSE06": 2.22, "PBEsol": 2.12}, {"member": "hydroxylated wurtzite ZnO(0001), with 5.6 bridging OH per nm²", "note": "2p3/2 of surface Zn bonded to 4 O, and to Cl of the species; its own record has a doubt; its sort is unchecked against measurements. Its polar slab has a field that, by a PBEsol test of one ending, lowers the top's lines against the substrate's own by roughly 0.2 eV, which can be most of a shift.", "r²SCAN": 0.06, "HSE06": 0.08, "PBEsol": -0.04}, {"member": "hydroxylated monoclinic ZrO₂(-111), with 4.5 bridging OH per nm²", "note": "3d5/2 of surface Zr bonded to 6 O, and to Cl of the species; its sort is unchecked against measurements", "r²SCAN": 0.2, "HSE06": 0.21, "PBEsol": 0.19}, {"member": "hydroxylated monoclinic HfO₂(-111), with 2.3 terminal OH and 2.3 bridging OH per nm²", "note": "4f7/2 of surface Hf bonded to 6 O, and to Cl of the species; its sort is unchecked against measurements", "r²SCAN": 0.07, "HSE06": 0.09, "PBEsol": 0.07}], "agreement": {"margin": 0.1, "all methods": {"on_each_member's_sign": {"agree": 4, "disagree": 0, "too_close_to_tell": 2}, "on_each_pair's_order": {"agree": 14, "disagree": 0, "too_close_to_tell": 1}}, "HSE06 against r²SCAN": {"on_each_member's_sign": {"agree": 4, "disagree": 0, "too_close_to_tell": 2}, "on_each_pair's_order": {"agree": 14, "disagree": 0, "too_close_to_tell": 1}, "mean_difference": 0.015, "mean_absolute_difference_as_percent_of_the_mean_size": 1.7, "mean_absolute_difference_in_changes_between_members_as_percent_of_their_mean_size": 1.1}, "PBEsol against r²SCAN": {"on_each_member's_sign": {"agree": 4, "disagree": 0, "too_close_to_tell": 2}, "on_each_pair's_order": {"agree": 14, "disagree": 0, "too_close_to_tell": 1}, "mean_difference": -0.065, "mean_absolute_difference_as_percent_of_the_mean_size": 5.9, "mean_absolute_difference_in_changes_between_members_as_percent_of_their_mean_size": 4.9}}}]}